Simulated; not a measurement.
{"material": "CaHfO₃/BaTiO₃ on PrScO₃(001)", "family": "junctions of perovskite oxides", "design": {"substrate": "PrScO3", "face": "001", "first": "CaHfO3", "second": "BaTiO3"}, "junction": "CaHfO₃/BaTiO₃ on PrScO₃(001)", "structure": "perovskite", "substrate": "PrScO₃", "face": "(001)", "method": {"program": "dft", "version": "0.2.0 for most permittivities and relaxations of superlattices", "settings": "PAW at 520 eV. Each layer is relaxed in r²SCAN as a strained bulk crystal. Its band edges are those of a dielectric-dependent hybrid, which is PBE0 with its share of exact exchange set once to the inverse of the layer's electronic permittivity in r²SCAN. r²SCAN adds the shifts from a finer k-mesh and from spin–orbit coupling. The potentials at the atoms of an r²SCAN superlattice line up the two layers, whose middles are held while the interfaces relax, and the barriers are the mean of its two interfaces'."}, "check_against_measurements": {"summary": "The barrier for holes was compared with five measured junctions (Schafranek et al., 2011; Treske et al., 2015; Baniecki et al., 2017; Kim et al., 2019; Hoffmann et al., 2026), which are too few for a verdict. Two of the five are photoemission values that their authors think 0.3 and 0.4 eV too small, and two more junctions were left out since laboratories disagree. Its mean error was 0.58 eV in a value, more than the measured values' mean size of 0.34 eV, and 0.43 eV in a change between two junctions, which beats predicting no change (0.73 eV) only through one of the five. Two barriers calculated as 1.1 eV were measured as 0.16 and 0.30 eV, and one calculated as −0.54 eV as 0.15 eV. HSE06, which hadn't been chosen beforehand, did better on the same five, with 0.37 eV in a value and 0.16 eV in a change. The barrier for electrons did worse than predicting no change, with a mean error of 1.2 eV on six junctions, whose values were derived from valence offsets and gaps, or from tunnelling fits that their authors call underestimates (Kim et al., 2017 and 2019; Cho et al., 2021). Alloys and the gaps are unchecked.", "properties": {"barrier for holes": {"bar": "missed, with too few cases, an error in a change of 0.43 eV, against a bar of 0.35 and 0.73 for predicting no change, and an error in a value of 0.58 eV, against a bar of 0.17", "least_change_taken_as_resolved": "0.75 eV"}}, "failed": {"barrier for electrons": "an error in a change of 0.83 eV, against a bar of 0.13 and 0.27 for predicting no change"}}, "warnings": "An alloy is one small ordered cell, the interfaces are undoped, and the atoms don't vibrate. Whether a layer could be grown, or would relax its strain, separate or take another structure, is untested. Each bulk layer keeps a centre of inversion, so a ferroelectric is calculated unpolarised. The superlattice's free planes can polarise. In five junctions with a titanate, barring their moves in the plane changed the r²SCAN line-up by up to 0.05 eV. Relaxed in the DFT code's r²SCAN, eleven alloys' lattice constants lay from 0.1% below to 0.8% above the interpolated ones, so an alloy's strains can be out by that much. Two B cations in equal amounts are in rock-salt order, whose gap may be far from a random alloy's. The layers share an AO plane at one interface and a BO₂ plane at the other, and the barriers are the mean of the two. Those planes leave no charge even where the cations' valences differ, so any electron gas is left out.", "definitions": "The barrier for electrons is the second layer's conduction edge less the first's, and that for holes is the first's valence edge less the second's. Of the four methods, the last is the result, and the only one that the check against measurements speaks of. The substrate only sets the lattice in the plane. Strain is positive under tension, against a lattice that in an alloy is interpolated linearly between calculated ones.", "barriers_from_the_first_layer_into_the_second_eV": {"r²SCAN": {"electrons": -2.496, "holes": -0.292}, "HSE06": {"electrons": -2.539, "holes": -0.305}, "dielectric-dependent hybrid": {"electrons": -2.804, "holes": -0.762}, "that hybrid with spin–orbit coupling": {"electrons": -2.77, "holes": -0.74}}, "calculated_alignment": "straddling (type I)", "layers": [{"material": "CaHfO₃", "is_an_ordered_model_of_an_alloy": false, "strains_along_the_cell_vectors_in_the_plane_percent": [1.19, 1.19], "principal_strains_in_the_plane_percent": [1.19, 1.19], "strain_along_the_growth_percent": -0.68, "mean_bonds_A": {"Hf–O": 2.091}, "mean_B_O_B_angles_degrees": {"in the plane": 148.4, "across the plane": 144.8}, "electronic_permittivity_r2scan": 4.08, "share_of_exact_exchange": 0.245, "orbitals_of_the_edges_r2scan": {"valence": {"O 2p": 0.985, "Hf 5p": 0.006, "Hf 4f": 0.008}, "conduction": {"O 2p": 0.031, "Hf 5d": 0.969}}, "gap_eV": {"r²SCAN": 4.891, "HSE06": 5.997, "dielectric-dependent hybrid": 6.702, "that hybrid with spin–orbit coupling": 6.637}, "structure_before_relaxing_A": {"symbols": ["O", "O", "O", "O", "O", "O", "O", "O", "O", "O", "O", "O", "Hf", "Hf", "Hf", "Hf", "Ca", "Ca", "Ca", "Ca"], "cell": [[5.708, 0.0, 0.0], [0.0, 5.708, 0.0], [0.0, 0.0, 7.920687]], "positions": [[1.2843, 1.5697, -0.198032], [4.1383, 1.2843, 0.198032], [1.5697, 4.4237, -0.198032], [4.4237, 4.1383, 0.198032], [0.285379, 0.0, 1.980172], [2.568621, 2.854, 1.980172], [1.2843, 1.5697, 4.158375], [4.1383, 1.2843, 3.762312], [1.5697, 4.4237, 4.158375], [4.4237, 4.1383, 3.762312], [-0.285379, 0.0, 5.940516], [3.139379, 2.854, 5.940516], [0.0, 0.0, 0.0], [2.854, 2.854, 0.0], [0.0, 0.0, 3.960344], [2.854, 2.854, 3.960344], [2.854, 0.0, 1.980172], [0.0, 2.854, 1.980172], [2.854, 0.0, 5.940516], [0.0, 2.854, 5.940516]]}, "structure_after_relaxing_A": {"symbols": ["O", "O", "O", "O", "O", "O", "O", "O", "O", "O", "O", "O", "Hf", "Hf", "Hf", "Hf", "Ca", "Ca", "Ca", "Ca"], "cell": [[5.708, 0.0, 0.0], [0.0, 5.708, 0.0], [0.0, 0.0, 7.922434]], "positions": [[1.159401, 1.693962, 7.494885], [4.013401, 1.160038, 0.427549], [1.694599, 4.547962, 7.494885], [4.548599, 4.014038, 0.427549], [0.591291, 0.21368, 1.980609], [2.262709, 3.06768, 1.980609], [1.159401, 1.693962, 4.388766], [4.013401, 1.160038, 3.533668], [1.694599, 4.547962, 4.388766], [4.548599, 4.014038, 3.533668], [5.116709, -0.21368, 5.941826], [3.445291, 2.64032, 5.941826], [0.0, 0.0, 0.0], [2.854, 2.854, 0.0], [0.0, 0.0, 3.961217], [2.854, 2.854, 3.961217], [2.911677, -0.251775, 1.980609], [-0.057677, 2.602225, 1.980609], [2.796323, 0.251775, 5.941826], [0.057677, 3.105775, 5.941826]]}}, {"material": "BaTiO₃", "is_an_ordered_model_of_an_alloy": false, "strains_along_the_cell_vectors_in_the_plane_percent": [1.04, 1.04], "principal_strains_in_the_plane_percent": [1.04, 1.04], "strain_along_the_growth_percent": -0.73, "mean_bonds_A": {"Ti–O": 2.006}, "mean_B_O_B_angles_degrees": {"in the plane": 180.0, "across the plane": 180.0}, "electronic_permittivity_r2scan": 6.06, "share_of_exact_exchange": 0.165, "orbitals_of_the_edges_r2scan": {"valence": {"O 2p": 0.999}, "conduction": {"Ti 3d": 1.0}}, "gap_eV": {"r²SCAN": 2.103, "HSE06": 3.154, "dielectric-dependent hybrid": 3.136, "that hybrid with spin–orbit coupling": 3.127}, "structure_before_relaxing_A": {"symbols": ["O", "O", "O", "O", "O", "O", "O", "O", "O", "O", "O", "O", "Ti", "Ti", "Ti", "Ti", "Ba", "Ba", "Ba", "Ba"], "cell": [[5.708, 0.0, 0.0], [0.0, 5.708, 0.0], [0.0, 0.0, 7.938357]], "positions": [[1.2843, 1.5697, -0.198481], [4.1383, 1.2843, 0.198481], [1.5697, 4.4237, -0.198481], [4.4237, 4.1383, 0.198481], [0.285368, 0.0, 1.984589], [2.568632, 2.854, 1.984589], [1.2843, 1.5697, 4.16766], [4.1383, 1.2843, 3.770697], [1.5697, 4.4237, 4.16766], [4.4237, 4.1383, 3.770697], [-0.285368, 0.0, 5.953768], [3.139368, 2.854, 5.953768], [0.0, 0.0, 0.0], [2.854, 2.854, 0.0], [0.0, 0.0, 3.969178], [2.854, 2.854, 3.969178], [2.854, 0.0, 1.984589], [0.0, 2.854, 1.984589], [2.854, 0.0, 5.953768], [0.0, 2.854, 5.953768]]}, "structure_after_relaxing_A": {"symbols": ["O", "O", "O", "O", "O", "O", "O", "O", "O", "O", "O", "O", "Ti", "Ti", "Ti", "Ti", "Ba", "Ba", "Ba", "Ba"], "cell": [[5.708, 0.0, 0.0], [0.0, 5.708, 0.0], [0.0, 0.0, 7.929431]], "positions": [[1.426964, 1.427024, 7.929335], [4.280964, 1.426976, 9.6e-05], [1.427036, 4.281024, 7.929335], [4.281036, 4.280976, 9.6e-05], [0.000145, -2.1e-05, 1.982358], [2.853855, 2.853979, 1.982358], [1.426964, 1.427024, 3.964812], [4.280964, 1.426976, 3.96462], [1.427036, 4.281024, 3.964812], [4.281036, 4.280976, 3.96462], [5.707855, 2.1e-05, 5.947074], [2.854145, 2.854021, 5.947074], [-0.0, -0.0, 0.0], [2.854, 2.854, 0.0], [-0.0, -0.0, 3.964716], [2.854, 2.854, 3.964716], [2.853994, -2e-05, 1.982358], [6e-06, 2.85398, 1.982358], [2.854006, 2e-05, 5.947074], [-6e-06, 2.85402, 5.947074]]}}], "superlattice": {"thicknesses_A": {"BaTiO₃": 21.8, "CaHfO₃": 25.7}, "atoms_held": [1, 3, 6, 8, 11, 14, 17, 20, 23, 26, 29, 31, 34, 36, 39, 42, 45, 48, 51, 53, 56, 59, 63, 66, 70, 73, 76, 79, 82, 85, 89, 92, 95, 98, 102, 105, 108, 111, 115, 118], "structure_before_relaxing_A": {"symbols": ["O", "O", "O", "O", "O", "O", "O", "O", "O", "O", "O", "O", "O", "O", "O", "O", "O", "O", "O", "O", "O", "O", "O", "O", "O", "O", "O", "O", "O", "O", "O", "O", "O", "Ti", "Ti", "Ti", "Ti", "Ti", "Ti", "Ti", "Ti", "Ti", "Ti", "Ti", "Ba", "Ba", "Ba", "Ba", "Ba", "Ba", "Ba", "Ba", "Ba", "Ba", "Ba", "O", "O", "O", "O", "O", "O", "O", "O", "O", "O", "O", "O", "O", "O", "O", "O", "O", "O", "O", "O", "O", "O", "O", "O", "O", "O", "O", "O", "O", "O", "O", "O", "O", "O", "O", "O", "O", "O", "O", "Hf", "Hf", "Hf", "Hf", "Hf", "Hf", "Hf", "Hf", "Hf", "Hf", "Hf", "Hf", "Hf", "Ca", "Ca", "Ca", "Ca", "Ca", "Ca", "Ca", "Ca", "Ca", "Ca", "Ca", "Ca", "Ca"], "cell": [[5.708, 0.0, 0.0], [0.0, 5.708, 0.0], [0.0, 0.0, 47.553846]], "positions": [[1.426964, 1.427024, 47.553749], [1.426964, 1.427024, 7.929335], [1.426964, 1.427024, 15.858766], [4.280964, 1.426976, 7.929527], [4.280964, 1.426976, 15.858958], [1.427036, 4.281024, 47.553749], [1.427036, 4.281024, 7.929335], [1.427036, 4.281024, 15.858766], [4.281036, 4.280976, 7.929527], [4.281036, 4.280976, 15.858958], [0.000145, 5.707979, 1.982358], [0.000145, 5.707979, 9.911789], [0.000145, 5.707979, 17.84122], [2.853855, 2.853979, 1.982358], [2.853855, 2.853979, 9.911789], [2.853855, 2.853979, 17.84122], [1.426964, 1.427024, 3.964812], [1.426964, 1.427024, 11.894243], [1.426964, 1.427024, 19.823674], [4.280964, 1.426976, 3.96462], [4.280964, 1.426976, 11.894051], [4.280964, 1.426976, 19.823482], [1.427036, 4.281024, 3.964812], [1.427036, 4.281024, 11.894243], [1.427036, 4.281024, 19.823674], [4.281036, 4.280976, 3.96462], [4.281036, 4.280976, 11.894051], [4.281036, 4.280976, 19.823482], [5.707855, 2.1e-05, 5.947074], [5.707855, 2.1e-05, 13.876505], [2.854145, 2.854021, 5.947074], [2.854145, 2.854021, 13.876505], [2.854145, 2.854021, 21.805936], [0.0, 0.0, -0.0], [0.0, 0.0, 7.929431], [0.0, 0.0, 15.858862], [2.854, 2.854, 7.929431], [2.854, 2.854, 15.858862], [0.0, 0.0, 3.964716], [0.0, 0.0, 11.894147], [0.0, 0.0, 19.823578], [2.854, 2.854, 3.964716], [2.854, 2.854, 11.894147], [2.854, 2.854, 19.823578], [2.853994, 5.70798, 1.982358], [2.853994, 5.70798, 9.911789], [2.853994, 5.70798, 17.84122], [6e-06, 2.85398, 1.982358], [6e-06, 2.85398, 9.911789], [6e-06, 2.85398, 17.84122], [2.854006, 2e-05, 5.947074], [2.854006, 2e-05, 13.876505], [5.707994, 2.85402, 5.947074], [5.707994, 2.85402, 13.876505], [5.707994, 2.85402, 21.805936], [1.159401, 1.693962, 23.358995], [1.159401, 1.693962, 31.281429], [1.159401, 1.693962, 39.203863], [4.013401, 1.160038, 24.214093], [4.013401, 1.160038, 32.136527], [4.013401, 1.160038, 40.058961], [4.013401, 1.160038, 0.427549], [1.694599, 4.547962, 23.358995], [1.694599, 4.547962, 31.281429], [1.694599, 4.547962, 39.203863], [4.548599, 4.014038, 24.214093], [4.548599, 4.014038, 32.136527], [4.548599, 4.014038, 40.058961], [4.548599, 4.014038, 0.427549], [0.591291, 0.21368, 25.767153], [0.591291, 0.21368, 33.689587], [0.591291, 0.21368, 41.612021], [2.262709, 3.06768, 25.767153], [2.262709, 3.06768, 33.689587], [2.262709, 3.06768, 41.612021], [1.159401, 1.693962, 28.17531], [1.159401, 1.693962, 36.097744], [1.159401, 1.693962, 44.020178], [4.013401, 1.160038, 27.320212], [4.013401, 1.160038, 35.242646], [4.013401, 1.160038, 43.16508], [1.694599, 4.547962, 28.17531], [1.694599, 4.547962, 36.097744], [1.694599, 4.547962, 44.020178], [4.548599, 4.014038, 27.320212], [4.548599, 4.014038, 35.242646], [4.548599, 4.014038, 43.16508], [5.116709, 5.49432, 21.805936], [5.116709, 5.49432, 29.72837], [5.116709, 5.49432, 37.650804], [5.116709, 5.49432, 45.573238], [3.445291, 2.64032, 29.72837], [3.445291, 2.64032, 37.650804], [3.445291, 2.64032, 45.573238], [0.0, 0.0, 23.786544], [0.0, 0.0, 31.708978], [0.0, 0.0, 39.631412], [2.854, 2.854, 23.786544], [2.854, 2.854, 31.708978], [2.854, 2.854, 39.631412], [2.854, 2.854, -0.0], [0.0, 0.0, 27.747761], [0.0, 0.0, 35.670195], [0.0, 0.0, 43.592629], [2.854, 2.854, 27.747761], [2.854, 2.854, 35.670195], [2.854, 2.854, 43.592629], [2.911677, 5.456225, 25.767153], [2.911677, 5.456225, 33.689587], [2.911677, 5.456225, 41.612021], [5.650323, 2.602225, 25.767153], [5.650323, 2.602225, 33.689587], [5.650323, 2.602225, 41.612021], [2.796323, 0.251775, 21.805936], [2.796323, 0.251775, 29.72837], [2.796323, 0.251775, 37.650804], [2.796323, 0.251775, 45.573238], [0.057677, 3.105775, 29.72837], [0.057677, 3.105775, 37.650804], [0.057677, 3.105775, 45.573238]]}, "structure_after_relaxing_A": {"symbols": ["O", "O", "O", "O", "O", "O", "O", "O", "O", "O", "O", "O", "O", "O", "O", "O", "O", "O", "O", "O", "O", "O", "O", "O", "O", "O", "O", "O", "O", "O", "O", "O", "O", "Ti", "Ti", "Ti", "Ti", "Ti", "Ti", "Ti", "Ti", "Ti", "Ti", "Ti", "Ba", "Ba", "Ba", "Ba", "Ba", "Ba", "Ba", "Ba", "Ba", "Ba", "Ba", "O", "O", "O", "O", "O", "O", "O", "O", "O", "O", "O", "O", "O", "O", "O", "O", "O", "O", "O", "O", "O", "O", "O", "O", "O", "O", "O", "O", "O", "O", "O", "O", "O", "O", "O", "O", "O", "O", "O", "Hf", "Hf", "Hf", "Hf", "Hf", "Hf", "Hf", "Hf", "Hf", "Hf", "Hf", "Hf", "Hf", "Ca", "Ca", "Ca", "Ca", "Ca", "Ca", "Ca", "Ca", "Ca", "Ca", "Ca", "Ca", "Ca"], "cell": [[5.708, 0.0, 0.0], [0.0, 5.708, 0.0], [0.0, 0.0, 47.553846]], "positions": [[1.299769, 1.462986, 47.233848], [1.426964, 1.427024, 7.929335], [1.448477, 1.492224, 15.856621], [4.280964, 1.426976, 7.929527], [4.247289, 1.494853, 15.879275], [1.491285, 4.394145, 47.209374], [1.427036, 4.281024, 7.929335], [1.396586, 4.342081, 15.848362], [4.281036, 4.280976, 7.929527], [4.307964, 4.344304, 15.871806], [0.1022, 5.674848, 1.986351], [0.000145, 5.707979, 9.911789], [0.027762, 5.694656, 17.840558], [2.756503, 2.815415, 2.008317], [2.853855, 2.853979, 9.911789], [2.802785, 2.866674, 17.845613], [1.406779, 1.355525, 3.999983], [1.426964, 1.427024, 11.894243], [1.405238, 1.321785, 19.916613], [4.320538, 1.354892, 3.935784], [4.280964, 1.426976, 11.894051], [4.296777, 1.380568, 19.729755], [1.447759, 4.206583, 4.001722], [1.427036, 4.281024, 11.894243], [1.482339, 4.253832, 19.937807], [4.235905, 4.207554, 3.939131], [4.281036, 4.280976, 11.894051], [4.224909, 4.256098, 19.797622], [5.696832, -0.025021, 5.964174], [5.707855, 2.1e-05, 13.876505], [2.864428, 2.827154, 5.95864], [2.854145, 2.854021, 13.876505], [3.009526, 2.635268, 21.732943], [-0.088653, 0.048938, -0.113394], [0.0, 0.0, 7.929431], [-0.001865, -0.123475, 15.863361], [2.854, 2.854, 7.929431], [2.843129, 2.735214, 15.863047], [0.01383, 0.11905, 3.937715], [0.0, 0.0, 11.894147], [-0.031448, 0.136878, 19.835787], [2.83446, 2.972033, 3.985018], [2.854, 2.854, 11.894147], [2.873229, 3.001211, 19.83751], [2.843501, 5.717279, 2.009525], [2.853994, 5.70798, 9.911789], [2.837507, 5.714382, 17.831733], [-0.010578, 2.869447, 2.007802], [6e-06, 2.85398, 9.911789], [-0.001117, 2.857515, 17.831746], [2.858978, 0.019077, 5.970207], [2.854006, 2e-05, 13.876505], [5.701168, 2.870503, 5.969814], [5.707994, 2.85402, 13.876505], [5.723715, 2.925714, 21.735292], [1.173645, 1.739664, 23.695206], [1.159401, 1.693962, 31.281429], [1.164427, 1.695869, 39.19208], [4.093689, 1.220487, 24.13153], [4.013401, 1.160038, 32.136527], [4.020044, 1.17601, 40.059222], [4.232639, 1.271502, 0.108441], [1.838917, 4.662225, 23.384577], [1.694599, 4.547962, 31.281429], [1.689221, 4.551362, 39.19075], [4.589761, 4.04152, 24.16782], [4.548599, 4.014038, 32.136527], [4.540423, 4.031145, 40.06749], [4.421276, 4.201476, 0.081864], [0.599334, 0.133319, 25.802662], [0.591291, 0.21368, 33.689587], [0.606766, 0.231542, 41.602403], [2.317964, 3.140627, 25.789358], [2.262709, 3.06768, 33.689587], [2.243822, 3.089756, 41.592695], [1.183923, 1.6902, 28.159804], [1.159401, 1.693962, 36.097744], [1.1111, 1.762268, 43.993342], [4.034143, 1.164462, 27.299798], [4.013401, 1.160038, 35.242646], [4.017077, 1.186938, 43.145179], [1.698386, 4.53329, 28.228171], [1.694599, 4.547962, 36.097744], [1.729554, 4.605958, 44.000846], [4.585198, 3.999151, 27.351375], [4.548599, 4.014038, 35.242646], [4.543645, 4.046409, 43.187046], [5.382706, 5.715273, 21.757551], [5.109759, 5.500348, 29.739103], [5.116709, 5.49432, 37.650804], [5.229803, 5.580158, 45.577175], [3.462838, 2.631004, 29.737602], [3.445291, 2.64032, 37.650804], [3.376612, 2.650619, 45.521629], [0.09125, -0.012187, 23.822307], [0.0, 0.0, 31.708978], [0.002025, 0.009354, 39.623905], [2.856633, 2.869228, 23.830197], [2.854, 2.854, 31.708978], [2.851377, 2.862595, 39.620955], [2.854789, 2.897731, -0.080368], [0.012427, -0.005339, 27.76931], [0.0, 0.0, 35.670195], [0.021732, 0.022439, 43.568949], [2.884261, 2.871422, 27.76552], [2.854, 2.854, 35.670195], [2.825332, 2.861989, 43.557183], [2.945978, 5.501227, 25.708057], [2.911677, 5.456225, 33.689587], [2.925928, 5.465758, 41.610796], [5.702325, 2.593814, 25.771901], [5.650323, 2.602225, 33.689587], [5.632595, 2.615338, 41.622487], [2.924144, 0.190482, 21.600478], [2.798496, 0.256655, 29.739579], [2.796323, 0.251775, 37.650804], [2.81113, 0.211529, 45.634274], [0.075484, 3.10859, 29.718308], [0.057677, 3.105775, 37.650804], [-0.002682, 3.102095, 45.623576]]}}, "run_times": ["r²SCAN relaxation of a strained layer in the DFT code, 4 runs (20 atoms): 21 to 92 s each on 16 vCPUs (AMD EPYC, Intel Xeon).", "r²SCAN bands and permittivity of a strained layer in the DFT code, 2 runs (20 atoms): 48 to 142 s each on 16 vCPUs (AMD EPYC, Intel Xeon).", "r²SCAN, HSE06, dielectric-dependent hybrid and spin–orbit levels of a strained layer in the DFT code, 2 runs (20 atoms): 100 to 357 s each on 16 vCPUs (AMD EPYC, Intel Xeon).", "r²SCAN relaxation of the superlattice (120 atoms): 442 s on 16 vCPUs (Intel Xeon)."]}